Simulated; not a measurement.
{"formula": "Fe5Ni7", "space_group": "C2/m", "property": "magnetic moments under pressure", "method": {"name": "r²SCAN, from cells of slightly less and more volume with the shape and atoms relaxed, at 0 K", "program": "dft", "known_error": "In our tests of r²SCAN on three strongly magnetic metals, the net moment's fall with pressure was within 12% of the measured one in two of them, but three times too small in YFe₂, and in 29 crystals whose d ln m/d ln V was 1 or more, another meta-GGA found no magnetic order in half, and typically differed by a factor of two in the rest."}, "notes": ["The remaining notes are on the crystal's structure and ground state.", "r²SCAN puts the magnetic metals Cr, Fe and Co too low in energy beside many of their compounds, so one that has been made can seem unstable, most of all where that element is among its competing phases.", "r²SCAN can give a metal moments that are too large, or that the real one lacks, and can choose the wrong order."], "structure": {"cell": {"a": 12.715, "b": 2.553, "c": 9.204, "beta": 116.79}, "sites": [["Fe", "2a", 0, 0, 0], ["Fe", "4i", 0.1625, 0, 0.4882], ["Fe", "4i", 0.2948, 0, 0.2462], ["Ni", "2d", 0, 0.5, 0.5], ["Ni", "4i", 0.0376, 0, 0.749], ["Ni", "4i", 0.3348, 0, 0.0029], ["Ni", "4i", 0.3691, 0, 0.7543]], "relaxed_in": "r²SCAN", "starting_structure": "a calculated one from the Alexandria database"}, "values": {"log_moment_slope_with_log_volume": 0.57, "hydrostatic_bulk_modulus_GPa": 192}, "ground_state": {"method": "r²SCAN", "program": "dft", "energy_above_hull_meV_per_atom": 60, "magnetic_order": "ferromagnetic"}, "notes_on_the_results": {"notes": ["With 2% less and more volume (steps of 0.02 in ln V), and the shape and atoms relaxed, in the same magnetic order, the pressure changes by +3.98 and −3.70 GPa, which is a bulk modulus of 192 GPa. Each 1% of volume changes a by 0.18%, b by 0.50% and c by 0.27%, and the angles too.", "The integral of the spin density's size, which is 1.84 μB per atom, changes by −1.22% when squeezed and by +1.07% when stretched, so d ln m/d ln V is 0.57. The net moment changes by −0.209 and +0.174 μB per formula unit.", "The remaining notes are on the crystal's structure and ground state.", "Another structure of this formula, one from Alexandria in space group C2/m too but with its atoms arranged differently, lies 14 meV per atom below the crystal."]}, "run_times": {"this_property": ["r²SCAN relaxation in a fixed cell, 9 runs (12 atoms, 735 k-points, spin-polarised): from 39 s (3 steps) to 3.1 min (4 steps) on 16 vCPUs, summing to 13 min."]}}